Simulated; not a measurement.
{"formula": "C16H12BrMnN2O3S", "space_group": "P-1", "property": "relaxed structure and formation energy", "method": {"name": "r²SCAN+rVV10", "program": "dft", "known_error": "On molecular and organic crystals with hydrogen in our tests, none with a Hubbard U, it put 14 formation energies 0.1 eV per atom below their measured enthalpies, and made volumes 5% too small, on average. Its competing phases and elements may have used any of our builds. Put on one zero, their energies agreed within 0.13 meV per atom in nine of ten, but about one magnetic run in fifty ended in another state."}, "notes": ["The hull is built from a list of measured and predicted phases of these elements, in the same method. Most of those were relaxed by a learned potential and then loosely by DFT, which in a few left the potential's cell as it was.", "In our tests the cohesive energies of 22 transition metals missed by 0.4 eV per atom on average, and a compound carries its elements' errors in proportion.", "The formation energy leaves out zero-point energy, which matters with so much hydrogen.", "The cohesive energy is relative to free atoms, and not to free molecules.", "An organic compound can lie far above the hull and still keep, since its bonds change only over high barriers.", "The groups are judged by their atoms' distances, and leave out bonds to metals.", "A label such as N1 counts that element's sites, in the structure's order.", "Our list of phases has no other structure of this formula, so none was compared."], "caution": "Some of these results are doubtful; see the notes after them.", "values": {"formation_energy_eV_per_atom": -0.184, "energy_above_hull_meV_per_atom": 277, "cohesive_energy_eV_per_atom": 5.12, "band_gap_eV": 1.55, "gap_is_direct": true, "least_direct_gap_eV": 1.55, "density_g_per_cm3": 1.79, "volume_Å3_per_atom": 11.51, "magnetic_order": "none", "covalent_groups_of_non_metals_per_formula_unit": {"C13H12N2S": 1, "CO": 3}, "dimensions_of_bonding": 0, "is_polar": false, "nearest_neighbours_Å": {"H–C": 1.08, "C–O": 1.15, "N–C": 1.29, "C–C": 1.39, "C–S": 1.76, "Mn–C": 1.77, "Mn–Br": 2.56}, "neighbours": {"N1 and N2": "2 C at 1.29 to 1.43 Å (117 to 118° apart) and 1 Mn at 2.04 Å", "H1, H2, H3, H4, H5, H6, H7, H8, H9, H10, H11 and H12": "1 C at 1.08 to 1.09 Å", "Mn": "3 C (1 at 1.77 and 2 at 1.79 Å), 2 N at 2.04 Å and 1 Br at 2.56 Å [MnC₃N₂Br octahedron, uneven bonds, angles 79 to 98°]", "C1, C7, C9, C12, C13, C14 and C15": "1 H at 1.08 to 1.09 Å and 2 C at 1.39 to 1.40 Å (C–C–C 119 to 121°)", "C2 and C8": "2 C at 1.39 to 1.44 Å and 1 N at 1.36 to 1.43 Å", "C3, C4 and C10": "1 O at 1.15 to 1.16 Å and 1 Mn at 1.77 to 1.79 Å (O–C–Mn 176 to 177°)", "C5": "2 C at 1.40 and 1.41 Å (118° apart) and 1 S at 1.76 Å", "C6 and C11": "1 H at 1.08 to 1.09 Å, 1 N at 1.29 to 1.34 Å and 1 C at 1.39 to 1.44 Å (N–C–C 117 to 122°)", "C16": "3 H at 1.09 Å and 1 S at 1.80 Å", "O1, O2 and O3": "1 C at 1.15 to 1.16 Å", "S": "2 C at 1.76 and 1.80 Å (104° apart)", "Br": "1 Mn at 2.56 Å"}, "lowest_mixture_of_other_formulas": [{"formula": "C", "share_of_atoms": 0.438}, {"formula": "NH4Br", "space_group": "P-43m", "share_of_atoms": 0.167, "formation_energy_eV_per_atom": -0.6, "structure_is_from": "the Materials Project"}, {"formula": "H2O", "space_group": "R-3", "share_of_atoms": 0.125, "formation_energy_eV_per_atom": -1.067, "structure_is_from": "the Materials Project"}, {"formula": "(NH4)2CO3·H2O", "space_group": "Pnma", "share_of_atoms": 0.118, "formation_energy_eV_per_atom": -0.855, "structure_is_from": "OQMD"}, {"formula": "NH3·H2O", "space_group": "Pbca", "share_of_atoms": 0.097, "formation_energy_eV_per_atom": -0.675}, {"formula": "MnS", "space_group": "F-43m", "share_of_atoms": 0.056, "formation_energy_eV_per_atom": -1.103, "structure_is_from": "the Materials Project"}], "energy_above_that_mixture_meV_per_atom": 277}, "structure": {"cell": {"a": 7.425, "b": 9.078, "c": 12.777, "alpha": 95.83, "beta": 91.49, "gamma": 104.46}, "sites": [["N", "2i", 0.0466, 0.3956, 0.2768], ["N", "2i", 0.1917, 0.2597, 0.4126], ["H", "2i", 0.0926, 0.7657, 0.0507], ["H", "2i", 0.1134, 0.5992, 0.3774], ["H", "2i", 0.2409, 0.3186, 0.9983], ["H", "2i", 0.2713, 0.0698, 0.4543], ["H", "2i", 0.2701, 0.6043, 0.558], ["H", "2i", 0.2966, 0.6804, 0.7998], ["H", "2i", 0.3604, 0.9029, 0.1468], ["H", "2i", 0.4234, 0.1948, 0.6242], ["H", "2i", 0.3966, 0.778, 0.036], ["H", "2i", 0.4201, 0.4669, 0.6815], ["H", "2i", 0.4394, 0.5455, 0.9258], ["H", "2i", 0.4322, 0.1595, 0.8582], ["Mn", "2i", 0.05, 0.1709, 0.2717], ["C", "2i", 0.0079, 0.6692, 0.0846], ["C", "2i", 0.0259, 0.5305, 0.8017], ["C", "2i", 0.0472, 0.9794, 0.2958], ["C", "2i", 0.0887, 0.8975, 0.8482], ["C", "2i", 0.089, 0.5945, 0.1557], ["C", "2i", 0.1144, 0.4791, 0.3637], ["C", "2i", 0.1812, 0.3795, 0.9436], ["C", "2i", 0.1945, 0.4082, 0.442], ["C", "2i", 0.2133, 0.5826, 0.8334], ["C", "2i", 0.2526, 0.1908, 0.1992], ["C", "2i", 0.2738, 0.1881, 0.4783], ["C", "2i", 0.273, 0.4858, 0.5382], ["C", "2i", 0.2921, 0.5065, 0.9038], ["C", "2i", 0.3588, 0.2594, 0.5749], ["C", "2i", 0.3566, 0.4097, 0.6061], ["C", "2i", 0.4189, 0.8074, 0.121], ["O", "2i", 0.0453, 0.8587, 0.3165], ["O", "2i", 0.1749, 0.9473, 0.9258], ["O", "2i", 0.3793, 0.1975, 0.1475], ["S", "2i", 0.3283, 0.6457, 0.1913], ["Br", "2i", 0.2535, 0.8727, 0.6323]], "relaxed_in": "r²SCAN+rVV10", "before_relaxation": {"source": "a measured one from the Crystallography Open Database", "space_group": "P-1", "cell": {"a": 7.714, "b": 8.993, "c": 13.609, "alpha": 93.75, "beta": 95.55, "gamma": 106.17}, "sites": [["N", "2i", 0.0502, 0.4057, 0.2783], ["N", "2i", 0.1883, 0.2701, 0.4152], ["H", "2i", 0.0904, 0.7472, 0.0512], ["H", "2i", 0.1159, 0.5931, 0.3687], ["H", "2i", 0.2182, 0.3253, 0.9927], ["H", "2i", 0.26, 0.0964, 0.4685], ["H", "2i", 0.2726, 0.6011, 0.5455], ["H", "2i", 0.2808, 0.6491, 0.801], ["H", "2i", 0.3775, 0.8899, 0.1434], ["H", "2i", 0.3947, 0.2186, 0.6212], ["H", "2i", 0.3957, 0.7766, 0.055], ["H", "2i", 0.4005, 0.4729, 0.6617], ["H", "2i", 0.4051, 0.5245, 0.9204], ["H", "2i", 0.4445, 0.1614, 0.8589], ["Mn", "2i", 0.0497, 0.1777, 0.2784], ["C", "2i", 0.0165, 0.6682, 0.082], ["C", "2i", 0.0209, 0.5202, 0.8004], ["C", "2i", 0.0475, 0.9808, 0.2988], ["C", "2i", 0.0865, 0.8917, 0.8395], ["C", "2i", 0.0948, 0.597, 0.1543], ["C", "2i", 0.1172, 0.49, 0.3604], ["C", "2i", 0.1684, 0.3758, 0.9449], ["C", "2i", 0.1948, 0.4201, 0.4394], ["C", "2i", 0.2062, 0.5677, 0.8296], ["C", "2i", 0.2483, 0.2044, 0.217], ["C", "2i", 0.2627, 0.1994, 0.4837], ["C", "2i", 0.2719, 0.4985, 0.5308], ["C", "2i", 0.2803, 0.4943, 0.9014], ["C", "2i", 0.3434, 0.2719, 0.5758], ["C", "2i", 0.3474, 0.4225, 0.5997], ["C", "2i", 0.4258, 0.8059, 0.125], ["O", "2i", 0.0481, 0.8567, 0.3137], ["O", "2i", 0.1695, 0.9411, 0.915], ["O", "2i", 0.3703, 0.2152, 0.1731], ["S", "2i", 0.3302, 0.6435, 0.191], ["Br", "2i", 0.241, 0.8731, 0.6408]]}}, "measured": ["Measured at an unlisted temperature: a = 7.714 Å, b = 8.993 Å, c = 13.609 Å, α = 93.75°, β = 95.55° and γ = 106.17° (Inorganic Chemistry, 2012; COD 4330944). The relaxed volume is 7.8% smaller. In the measured cell, the relaxed fractional coordinates put the farthest atom 0.39 Å from its measured place."], "notes_on_the_results": {"notes": ["DFT reaches this structure both by itself and after a learned potential has taken the relaxation's first steps. No distortion of lower symmetry was looked for, except any that an order of spins or orbitals brings, so the crystal may be unstable against one.", "Its volume ends 8% smaller and its cell's c ends 6% shorter than in the measured structure from which it began. The calculation leaves out thermal and zero-point expansion.", "The strongest bonds, judged by their lengths, form separate MnC₁₆O₃N₂H₁₂SBr groups, and the shortest contact between those is H–H at 2.38 Å. Between atoms other than H it is C–O at 3.08 Å.", "The formation energy is relative to N₂ molecules, H₂ molecules, antiferromagnetic δ-Mn (lower in r²SCAN+rVV10 than its usual form), graphite, O₂ molecules, orthorhombic S₈ and solid Br₂.", "The MnS in the mixture lies 13 meV per atom below its usual form, which is in space group Fm-3m (COD 9008675).", "No lower state came from starting with parallel or opposed spins.", "The band gap is direct, at the zone-boundary point k = (0, 0.5, −0.5). Here k is in the reciprocal axes of the conventional cell.", "In our tests on crystals of molecules, so narrow a gap in r²SCAN+rVV10 was typically 25 to 40% narrower than HSE06's."]}, "run_times": {"relaxation_and_ground_state": ["The learned potential PET-OMat, first guess at the structure, which DFT may not use (72 atoms): 60 s on 4 vCPUs (AMD EPYC).", "r²SCAN+rVV10 single point, 11 runs: from 11 s (72 atoms, 12 k-points, light settings) to 87 s (72 atoms, 40 k-points, spin-polarised, light settings) on 16 vCPUs, summing to 7.2 min.", "r²SCAN+rVV10 relaxation, 5 runs (72 atoms): from 10 s (12 k-points, 2 steps) to 81 s (12 k-points, 17 steps) on 16 vCPUs, summing to 3.1 min.", "r²SCAN+rVV10 single point with band energies, 2 runs (72 atoms, 12 k-points): 22 s (bands at 24 k-points) and 2.0 min (bands at 69 k-points) on 16 vCPUs.", "Together these used 3.5 vCPU-hours."]}}